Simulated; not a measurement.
{"formula": "Ba3CaSe4", "space_group": "Cmmm", "property": "lattice thermal conductivity", "of": {"temperature_K": 300}, "method": {"name": "the phonons' Boltzmann equation with three-phonon, four-phonon and isotope scattering, and wave-like tunnelling between branches, on forces from r²SCAN+rVV10", "program": "The DFT code, phono3py 4.13 and FourPhonon 1.3, with our own scripts for the force constants", "known_error": "In our test of r²SCAN near 300 K on 44 crystals that are bonded in three dimensions, it lay typically 13% above single crystals' measured values and 50% above polycrystals', and one in ten was off by a factor of 2."}, "notes": ["Ba and Ca are ordered here on sites with like surroundings, over which a real sample may mix them at random. The conductivity is the ordered model's. Scattering by disorder is left out, so the disordered alloy's may be several times lower, above all where it mixes unlike masses.", "The conductivity is a mean over directions, for the perfect lattice as it is at 0 K, whether or not that survives to this temperature.", "The force constants were fitted to the forces in 140 randomly displaced supercells, with Born charges found by perturbation theory with r²SCAN.", "The strongest bonds set the cubic forces' share, which says little of a loosely held atom.", "The carriers' medians are weighted by the heat that each mode carries, and that of the free path needn't be the product of the other two. These medians follow whichever modes still carry the heat, so more scattering can raise them.", "Branches are counted from the lowest at each wavevector.", "The phonons' mesh has 1,530 wavevectors, and a listed mode's share of the heat is that of all its equivalent wavevectors together. The modes nearest Γ also stand for the longer waves that the mesh misses, so their shares, and those of the lowest frequencies, depend on the mesh.", "Tunnelling between branches is in the conductivity, and is left out of the shares of the heat and of the medians.", "An element's sites are numbered in the order in which the structure lists them.", "Wavevectors q are in the reciprocal axes of the conventional cell. After ≡ comes the shortest equivalent one.", "The remaining notes are on the crystal's structure and ground state.", "The gap in r²SCAN+rVV10 is typically 20 to 30% too narrow, by our tests."], "structure": {"cell": {"a": 9.125, "b": 12.893, "c": 4.561}, "sites": [["Ba", "2a", 0, 0, 0], ["Ba", "4f", 0.25, 0.25, 0.5], ["Ca", "2b", 0.5, 0, 0], ["Se", "4h", 0.2667, 0, 0.5], ["Se", "4i", 0, 0.2593, 0]], "relaxed_in": "r²SCAN+rVV10", "starting_structure": "a calculated one from the Alexandria database"}, "values": {"conductivity_W_per_m_K": 3.5, "conductivity_by_axis_W_per_m_K": {"a": 3.5, "b": 3.1, "c": 3.8}, "isotopically_pure_conductivity_W_per_m_K": 3.5, "conductivity_in_100_nm_grains_W_per_m_K": 2.2, "conductivity_by_axis_within_one_100_nm_grain_W_per_m_K": {"a": 2.2, "b": 1.9, "c": 2.5}, "frequency_below_which_heat_is_carried_in_100_nm_grains_cm-1": {"50%": 53, "90%": 99}, "percent_of_heat_by_the_lowest_three_branches_in_100_nm_grains": 63, "lattice_thermal_diffusivity_mm2_per_s": 2.9, "isochoric_heat_capacity_MJ_per_m3_K": 1.21, "heat_carriers": {"median_free_path_nm": 32, "median_speed_km_per_s": 1.9, "median_lifetime_ps": 18, "percent_of_heat_capacity_that_carries_half_the_heat": 1.7}, "frequency_below_which_heat_is_carried_cm-1": {"50%": 38, "90%": 84}, "percent_of_heat_by_frequency_cm-1": {"0 to 20": 26, "20 to 40": 25, "40 to 60": 23, "60 to 80": 14, "80 to 100": 6, "100 to 120": 2, "over 120": 4}, "percent_of_heat_by_branch": {"1": 40, "2": 20, "3": 15, "4": 4, "5": 4, "6": 2, "7 to 24": 13}, "modes_that_carry_the_most_heat": [{"branch": 1, "at": "q = (0, 0, 1/17)", "equivalent_wavevectors": 2, "frequency_cm-1": 8, "speed_km_per_s": 1.9, "lifetime_ps": 830, "percent_of_heat": 3.1}, {"branch": 1, "at": "q = (1/9, 1/5, 1/17)", "equivalent_wavevectors": 8, "frequency_cm-1": 15, "speed_km_per_s": 1.9, "lifetime_ps": 250, "percent_of_heat": 3.1}, {"branch": 1, "at": "q = (1/9, 0, 0)", "equivalent_wavevectors": 2, "frequency_cm-1": 8, "speed_km_per_s": 1.9, "lifetime_ps": 800, "percent_of_heat": 2.8}, {"branch": 2, "at": "q = (0, 1/5, 0)", "equivalent_wavevectors": 2, "frequency_cm-1": 10, "speed_km_per_s": 1.9, "lifetime_ps": 590, "percent_of_heat": 2.8}, {"branch": 2, "at": "q = (1/9, 0, 1/17)", "equivalent_wavevectors": 4, "frequency_cm-1": 11, "speed_km_per_s": 1.9, "lifetime_ps": 430, "percent_of_heat": 2.7}, {"branch": 1, "at": "q = (0, 1/5, 0)", "equivalent_wavevectors": 2, "frequency_cm-1": 10, "speed_km_per_s": 1.9, "lifetime_ps": 560, "percent_of_heat": 2.6}, {"branch": 1, "at": "q = (1/9, 0, 1/17)", "equivalent_wavevectors": 4, "frequency_cm-1": 11, "speed_km_per_s": 1.9, "lifetime_ps": 320, "percent_of_heat": 2.0}, {"branch": 1, "at": "q = (1/9, 2/5, 1/17)", "equivalent_wavevectors": 8, "frequency_cm-1": 22, "speed_km_per_s": 1.8, "lifetime_ps": 120, "percent_of_heat": 1.2}], "heat_capacity_weighted_anharmonic_linewidth_percent_of_frequency": 1.7, "cubic_forces_at_classical_thermal_displacements_percent_of_harmonic": 19, "four_phonon_percent_of_heat_carrying_phonons_scattering": 11, "tunnelling_percent_of_conductivity": 4}, "ground_state": {"method": "r²SCAN+rVV10", "program": "dft", "energy_above_hull_meV_per_atom": 47, "magnetic_order": "none"}, "notes_on_the_results": {"notes": ["The conductivity would be 15% higher without four-phonon scattering, and unchanged in the relaxation-time approximation.", "Our own correction for the longest sound waves, which phono3py's mesh samples poorly, gives 9% of the conductivity.", "The grains' walls are taken to scatter every phonon. The conductivity in grains includes 0.14 W/(m K) of tunnelling, which was calculated again with the walls' scattering added to the modes' widths. The values by axis within one grain include tunnelling.", "Tunnelling isn't calculated again for the mean values without four-phonon scattering and with one isotope of each element, but is held at 0.14 W/(m K).", "By the fitted force constants, the lowest optical mode at Γ is 56 cm⁻¹, moving the atoms mostly along a, with 58% of its kinetic energy on Ba (31% on Ba2 and 27% on Ba1) and 40% on Se (27% on Se1 and 13% on Se2); and the lowest mode of the waves that double the cell, at the zone-boundary point q = (1, 0, 0) ≡ (0, 1, 0), is 39 cm⁻¹, moving the atoms mostly along a, with 67% of its kinetic energy on Ba (67% on Ba2) and 33% on Se (33% on Se2). Under 40 cm⁻¹ the fit can be off by tens of cm⁻¹, and can hide a weak instability. A mode can be low because its atoms are heavy, so these shares needn't show which atom is held most loosely.", "A separate calculation of its harmonic spectrum, by frozen waves, found no imaginary mode at its own wavevectors."]}, "run_times": {"this_property": ["Drawing of randomly displaced supercells: 2 s on 4 vCPUs (AMD EPYC).", "r²SCAN+rVV10 single point, 96 runs: from 7 s (40 atoms, 4 k-points) to 22 s (40 atoms, 12 k-points) on 16 vCPUs (AMD EPYC), summing to 21 min.", "r²SCAN+rVV10 single point, 48 runs: from 17 s (24 atoms, 2×2×2 k-mesh) to 25 s (32 atoms, 4 k-points) on 4 vCPUs (AMD EPYC), summing to 17 min.", "r²SCAN DFPT permittivity and Born charges with their ground state (8 atoms, 54 k-points, further k-points of its own for the field's response): 17 s on 16 vCPUs (AMD EPYC).", "phono3py and FourPhonon, phonon Boltzmann transport with three-phonon scattering and randomly sampled four-phonon processes, after a fit of force constants to given forces (8 atoms, 1,530 three-phonon q-points): 5.0 min on 16 vCPUs (AMD EPYC).", "Together these used 8.0 vCPU-hours."]}}